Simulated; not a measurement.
{"formula": "LiAc2IrO6", "space_group": "R-3", "property": "magnetic ground state among collinear orders", "method": {"name": "r²SCAN", "program": "dft", "known_error": "On insulators without a U in our tests, it told rightly whether a magnet has a net moment or is an antiferromagnet in 124 of 135, missed measured ordered moments by 0.4 μB on average, and gave an order to 9 of 22 that really have none."}, "notes": ["The moments are spins alone, and a site's is that within a sphere whose radius is about 0.4 of its atom's shortest bond. That holds only a third to three quarters of a 4d or 5d ion's spin.", "The values with spin–orbit coupling rest on a further run, with no atom moved and the spins started along c. All the others leave it out.", "The magnetic orders were compared without spin–orbit coupling, which is strong on Ir, and can change which is lowest."], "caution": "Some of these results are doubtful; see the notes after them.", "structure": {"cell": {"a": 5.702, "c": 13.526}, "sites": [["Li", "3a", 0, 0, 0], ["Ac", "6c", 0, 0, 0.25], ["Ir", "3b", 0, 0, 0.5], ["O", "18f", 0.0085, 0.4544, 0.2477]], "relaxed_in": "r²SCAN", "starting_structure": "a calculated one from the Alexandria database"}, "values": {"magnetic_order": "ferromagnetic", "kind_of_order_is_decided_in_this_method": true, "net_moment_μB_per_formula_unit": 2.0, "magnetisation_T": 0.18, "site_moments_μB": {"Ir": 0.84, "O": 0.12}, "with_spin_orbit": {"sizes_of_spin_moments_μB": {"Ir": 0.74}, "net_spin_moment_μB_per_formula_unit": 1.79}, "without_it_on_the_same_k_points": {"sizes_of_spin_moments_μB": {"Ir": 0.84}, "net_spin_moment_μB_per_formula_unit": 2.0}, "list_of_orders_from_another_structure_or_filling": [{"order": "parallel spins", "energy_meV_per_magnetic_atom": 0}, {"order": "spins opposed in none of the Ir–Ir pairs at 5.58 Å, 1/4 at 5.63 Å and half at 5.71 Å", "energy_meV_per_magnetic_atom": 8.4}, {"order": "spins opposed in all of the Ir–Ir pairs at 5.58 Å, half at 5.63 Å and none at 5.71 Å", "energy_meV_per_magnetic_atom": 17.9}, {"order": "spins opposed in none of the Ir–Ir pairs at 5.58 Å, half at 5.63 Å and all at 5.71 Å", "energy_meV_per_magnetic_atom": 18.4}]}, "ground_state": {"method": "r²SCAN", "program": "dft", "energy_above_hull_meV_per_atom": 0}, "notes_on_the_results": {"notes": ["By their coarse meshes of k-points, the list's energies can be several meV off.", "The runs in the list of orders had another structure, spin state or filling of the orbitals than the ground state, so their energies don't measure the coupling of its spins.", "The crystal's relaxation began in space group C2/m with 10 atoms in the primitive cell, and didn't keep that symmetry, though it ended within 0.03 Å of some that it had lacked.", "This is the lowest state found from eight collinear starts. The list's distances and energies, per Ir, are from rougher runs with fewer k-points, on the structure to which parallel spins first relaxed. With the two compared states relaxed and with the full k-points, the best other state of short period (spins opposed in all of the pairs at 5.58 Å, half at 5.63 Å and all at 5.71 Å) lies 22 meV per Ir higher. An order that turns over less often, as with two layers up and two down, or unevenly, as with one spin in four, lies closer to parallel spins, at +8.4 meV per Ir in the rougher runs, but isn't counted as the best other state. The list leaves out further states, from +28 up.", "Parallel spins gain 22 meV per Ir by a distortion that changes the crystal's symmetry, to which an opposed order led, and the comparison allows for that.", "Without a U, the gap in r²SCAN of a compound with moments on an open d shell can be several times too narrow.", "By the formula's charges, its Ir has four 5d electrons, and in an octahedron spin–orbit coupling usually leaves such an ion with no moment (J = 0). So the real crystal may well have no moments on Ir, and no order of them. In our tests K₂OsBr₆ and Ba₂YIrO₆ kept their moments even with the coupling, though both are really non-magnetic (Warzanowski et al., doi:10.1103/PhysRevB.108.125120, 2023; and Hammerath et al., arXiv:1707.06027, 2017)."]}}